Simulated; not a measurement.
{"material": "amorphous SiO₂/largely crystalline HfO₂ with an oxide layer of 75% Pm and 25% Ce", "family": "dipole layers between amorphous silica and largely crystalline hafnia", "design": {"dopant": "Ce", "codopant": "Pm", "share": 75}, "added_cations_1e14_per_cm2": {"Ce": 1.81, "Pm": 5.44}, "method": "Learned potentials made this structure. NEP89 quenched the two films, and PET-MAD relaxed them, and then, with every mass set to 25 u, melted the middle of the stack at 5000 K, held it at 3200 K for 4.5 ps, cooled it to 1400 K in 9 ps and then to 100 K, and relaxed it. r²SCAN in our DFT code at 500 eV (PAW, Γ point, dipole correction) then relaxed it for up to 12 steps, towards 0.12 eV/Å. Atoms tagged 0 stayed where the potentials put them, and those tagged 2 moved as one body. The undoped stacks' and crystalline oxides' values were calculated beforehand in our DFT code, with the same PAW files. A threshold shift is the vacuum step of a blank, which is the same stack with a layer of HfO₂, less this stack's. The learned potential is poor for open 4f shells, so it melted La in place of Pm, and only the DFT relaxation tells the two apart. There Pm is trivalent, with its 4f electrons held in the core, so their levels are left out of the gap.", "check_against_measurements": "This method missed its check: for six elements, differences between mean shifts were 0.32 V off, where 0.25 was allowed and predicting no change gives 0.44. That supports a large change's direction, and not its size. The other quantities are unchecked. No measured shift was compared for Ce. No measured shift was compared for Pm.", "limits": "There is no silicon channel, gate metal or fixed charge, and the layer was put at the interface by hand. The potentials have no explicit long-range electrostatics. PET-MAD's energies favour large dipoles more than r²SCAN's do, so it probably exaggerates differences between layers. The slab's free faces can set its gap. The melt's height is fixed by an assumed volume for each oxide, which the added thickness mostly repeats.", "note": "This is one small glass. Its step scatters from glass to glass by 0.6 to 1.2 V, depending on the layer, so only the mean of many is a prediction. A state's shares are as our DFT code divides it among the atoms, and another division would give other shares.", "caution": "Some of these results are doubtful; see the notes after them.", "zero_of_the_shifts": "The blank only adds HfO₂ to HfO₂, which should shift nothing, yet its vacuum step lies 0.26 ± 0.05 V from that of the stack with no layer, for an unknown cause. So the zero of these shifts is unsure by about that much, and those from the blank were mostly more negative than the measured ones.", "threshold_shift_of_all_cells_V": {"mean": -0.546, "standard_error": 0.064, "cells": 127, "mean_from_the_stack_with_no_layer": -0.279}, "r2SCAN": {"vacuum_step_hafnia_less_silica_eV": -1.511, "slab_gap_eV": 0.963, "highest_filled_state_shares": {"O": 0.95, "Si": 0.02, "Hf": 0.0, "Ce": 0.0, "Pm": 0.03}, "lowest_empty_state_shares": {"O": 0.03, "Si": 0.0, "Hf": 0.0, "Ce": 0.97, "Pm": 0.0}, "threshold_shift_V": 0.172, "largest_force_left_eV_per_angstrom": 0.343, "dopants": {"Ce": {"effective_coordination_number": 5.09, "oxygen_bond_angstrom": 2.225, "share_of_its_oxygens_on_Si": 0.36, "share_of_its_oxygens_on_Hf": 0.64}, "Pm": {"effective_coordination_number": 5.39, "oxygen_bond_angstrom": 2.357, "share_of_its_oxygens_on_Si": 0.62, "share_of_its_oxygens_on_Hf": 0.62}}, "Si_O_Si_bridges": 38, "oxygens_on_one_Si": 20, "O_O_bonds": 0}, "structure_from_the_learned_potentials": {"cell_angstrom": [10.5, 10.5, 30.0], "elements": "O Si O O O O Si O O O Si O O O Si O O Si O Si O Si O O O Si O Si Si O Si Si O O O O Si O O O O O Si O O O O O Si Si Si Si O O O O O O O O Si O O Si Si Si O O Si O Si O Hf O O O Hf Hf Hf O O O Hf Hf O O O Hf Hf O O Hf O O O O Hf O O Hf Hf Hf O O O O O O Hf O Hf O O O O O Hf O Hf Hf O Hf O Hf O O O O O O Hf O Hf O O O O O Hf Hf O O O O O Ce O O O O O Pm O Pm Pm O O Pm O O O O Ce Pm Pm", "tags": "101011110110010110111010100010111101110000100001001010100100000101101100222222211122122112121111122112221122211121212121212121212211221212111211111111111111111111111", "positions_angstrom": [[4.514, 3.948, 18.812], [9.276, 6.598, 9.125], [1.116, 9.802, 9.938], [2.996, 5.014, 5.408], [10.466, 0.138, 13.302], [8.998, 0.346, 10.952], [8.315, 6.058, 15.015], [0.012, 4.698, 11.468], [1.563, 6.036, 7.138], [0.581, 3.705, 13.831], [2.631, 8.123, 15.409], [9.256, 2.443, 7.692], [2.486, 1.594, 9.132], [7.486, 7.49, 14.887], [8.118, 1.306, 7.581], [9.012, 2.861, 10.408], [6.468, 7.688, 11.668], [5.619, 5.34, 8.679], [2.79, 0.097, 11.585], [2.482, 0.2, 9.99], [6.847, 5.298, 12.608], [3.418, 9.474, 7.662], [3.579, 4.75, 13.047], [8.483, 7.932, 8.606], [9.878, 9.462, 15.694], [4.455, 5.193, 6.11], [5.246, 6.572, 5.748], [1.819, 4.564, 6.475], [0.535, 9.916, 14.714], [4.248, 5.209, 7.768], [0.916, 3.373, 15.436], [0.083, 3.324, 10.54], [7.293, 4.894, 15.442], [9.355, 5.686, 13.822], [0.328, 7.123, 9.071], [7.808, 10.207, 13.14], [0.122, 5.063, 13.047], [9.082, 6.459, 16.404], [0.644, 3.569, 8.979], [4.739, 2.2, 7.825], [10.146, 8.079, 6.697], [4.772, 8.794, 7.086], [9.223, 10.02, 12.322], [6.522, 4.073, 8.159], [7.016, 1.912, 6.547], [3.622, 9.763, 9.264], [6.17, 6.789, 8.206], [6.888, 1.712, 11.606], [5.922, 2.996, 7.068], [5.887, 7.631, 6.833], [8.033, 1.57, 10.458], [8.675, 8.676, 7.181], [1.56, 0.494, 15.317], [8.685, 10.321, 7.229], [1.004, 2.3, 11.332], [0.257, 4.085, 6.372], [2.465, 3.141, 6.996], [8.397, 6.22, 10.462], [2.119, 8.528, 7.515], [7.323, 1.287, 8.996], [10.026, 3.853, 7.825], [3.101, 0.407, 6.929], [5.366, 3.873, 5.808], [6.912, 6.184, 11.25], [0.922, 7.451, 7.578], [6.706, 0.987, 13.074], [3.212, 7.31, 11.946], [9.201, 5.213, 8.226], [2.963, 6.209, 13.129], [5.763, 5.429, 10.275], [3.167, 1.871, 7.676], [7.318, 8.254, 6.343], [9.86, 2.349, 23.063], [8.505, 9.353, 24.523], [3.255, 5.849, 24.533], [8.505, 5.849, 24.525], [9.873, 5.848, 23.056], [7.204, 4.097, 24.162], [9.873, 9.35, 23.054], [3.925, 5.833, 20.924], [7.098, 9.343, 20.568], [4.541, 4.846, 16.162], [1.958, 7.599, 24.163], [7.21, 7.6, 24.154], [1.886, 9.468, 20.911], [8.447, 0.613, 22.573], [6.055, 2.351, 24.591], [0.464, 2.468, 19.079], [5.704, 9.309, 19.107], [3.197, 4.092, 22.582], [3.539, 7.08, 14.46], [1.95, 0.601, 24.17], [6.98, 7.947, 18.149], [1.438, 7.454, 19.494], [9.66, 3.956, 18.821], [1.905, 2.228, 20.475], [3.169, 7.696, 20.436], [0.803, 2.349, 24.592], [5.726, 4.097, 22.778], [3.179, 3.746, 17.091], [3.244, 3.978, 20.423], [4.621, 5.85, 23.06], [0.477, 4.097, 22.78], [6.065, 5.854, 24.583], [1.831, 2.166, 17.639], [9.647, 9.436, 20.893], [3.209, 7.602, 22.579], [5.725, 0.603, 22.778], [4.608, 2.351, 23.07], [9.866, 0.71, 18.915], [8.327, 0.662, 20.368], [1.973, 4.404, 18.934], [6.066, 9.348, 24.584], [4.451, 9.387, 20.911], [5.736, 7.601, 22.766], [7.021, 0.552, 18.716], [7.204, 0.602, 24.162], [9.674, 2.331, 20.921], [4.62, 9.351, 23.062], [8.319, 8.512, 16.614], [3.246, 2.352, 24.551], [2.96, 0.596, 16.877], [8.448, 4.09, 22.574], [8.452, 4.087, 20.431], [0.814, 5.853, 24.587], [3.608, 9.341, 15.904], [3.254, 9.352, 24.534], [4.383, 2.03, 16.919], [0.477, 0.604, 22.779], [3.196, 0.613, 22.584], [5.693, 2.175, 18.936], [1.575, 8.735, 14.191], [1.952, 4.096, 24.169], [8.497, 2.351, 24.542], [9.576, 5.822, 20.931], [0.487, 7.6, 22.77], [4.433, 0.434, 18.831], [8.46, 7.602, 22.569], [3.075, 0.516, 20.445], [0.523, 9.317, 19.37], [7.21, 10.034, 16.175], [0.813, 9.347, 24.586], [2.476, 2.787, 15.234], [1.392, 4.667, 16.285], [7.156, 2.448, 20.404], [1.384, 8.429, 11.527], [4.419, 7.775, 18.898], [4.44, 2.273, 20.834], [7.0, 2.077, 14.221], [10.139, 2.613, 16.011], [9.577, 8.238, 18.393], [2.241, 1.781, 13.054], [6.874, 3.195, 17.708], [5.712, 8.516, 13.528], [6.176, 5.498, 17.633], [1.304, 6.188, 13.142], [1.774, 7.492, 16.566], [0.444, 6.083, 17.872], [5.278, 0.29, 13.247], [9.774, 8.542, 12.047], [7.194, 5.546, 19.817], [2.045, 10.338, 18.544], [8.255, 7.492, 20.258], [8.045, 1.664, 16.372], [5.623, 4.089, 14.064]]}, "structure_after_r2SCAN": {"cell_angstrom": [10.5, 10.5, 30.0], "elements": "O Si O O O O Si O O O Si O O O Si O O Si O Si O Si O O O Si O Si Si O Si Si O O O O Si O O O O O Si O O O O O Si Si Si Si O O O O O O O O Si O O Si Si Si O O Si O Si O Hf O O O Hf Hf Hf O O O Hf Hf O O O Hf Hf O O Hf O O O O Hf O O Hf Hf Hf O O O O O O Hf O Hf O O O O O Hf O Hf Hf O Hf O Hf O O O O O O Hf O Hf O O O O O Hf Hf O O O O O Ce O O O O O Pm O Pm Pm O O Pm O O O O Ce Pm Pm", "tags": "101011110110010110111010100010111101110000100001001010100100000101101100222222211122122112121111122112221122211121212121212121212211221212111211111111111111111111111", "positions_angstrom": [[4.998, 3.935, 18.269], [9.276, 6.598, 9.125], [1.133, 9.803, 9.953], [2.996, 5.014, 5.408], [10.553, 0.086, 13.018], [8.979, 0.246, 10.804], [8.612, 6.05, 14.701], [0.23, 4.656, 11.332], [1.563, 6.036, 7.138], [0.686, 3.478, 13.662], [2.896, 8.053, 14.934], [9.256, 2.443, 7.692], [2.486, 1.594, 9.132], [7.924, 7.543, 14.527], [8.118, 1.306, 7.581], [9.083, 2.807, 10.444], [6.412, 7.633, 11.781], [5.619, 5.34, 8.679], [2.893, 0.107, 11.567], [2.498, 0.207, 10.0], [6.971, 5.201, 12.523], [3.418, 9.474, 7.662], [3.84, 4.531, 12.761], [8.483, 7.932, 8.606], [10.164, 9.776, 15.475], [4.455, 5.193, 6.11], [5.246, 6.572, 5.748], [1.819, 4.564, 6.475], [0.814, 10.028, 14.359], [4.248, 5.209, 7.768], [1.252, 3.22, 15.194], [0.163, 3.24, 10.505], [7.525, 5.029, 15.259], [9.516, 5.54, 13.487], [0.328, 7.123, 9.071], [7.92, 10.152, 13.06], [0.347, 4.901, 12.914], [9.581, 6.452, 15.96], [0.644, 3.569, 8.979], [4.739, 2.2, 7.825], [10.146, 8.079, 6.697], [4.772, 8.794, 7.086], [9.298, 9.934, 12.153], [6.522, 4.073, 8.159], [7.016, 1.912, 6.547], [3.622, 9.763, 9.264], [6.17, 6.789, 8.206], [6.956, 1.72, 11.595], [5.922, 2.996, 7.068], [5.887, 7.631, 6.833], [8.074, 1.544, 10.426], [8.675, 8.676, 7.181], [1.985, 0.54, 14.76], [8.685, 10.321, 7.229], [1.109, 2.21, 11.241], [0.257, 4.085, 6.372], [2.465, 3.141, 6.996], [8.397, 6.242, 10.457], [2.119, 8.528, 7.515], [7.323, 1.287, 8.996], [10.026, 3.853, 7.825], [3.101, 0.407, 6.929], [5.366, 3.873, 5.808], [6.915, 6.187, 11.257], [0.922, 7.451, 7.578], [6.892, 0.989, 13.056], [3.023, 6.88, 11.388], [9.201, 5.213, 8.226], [3.165, 5.987, 12.75], [5.759, 5.447, 10.27], [3.167, 1.871, 7.676], [7.318, 8.254, 6.343], [10.418, 2.321, 22.426], [9.063, 9.325, 23.886], [3.812, 5.82, 23.896], [9.062, 5.82, 23.888], [10.43, 5.82, 22.419], [7.761, 4.068, 23.525], [10.43, 9.322, 22.417], [4.503, 5.814, 20.29], [7.615, 9.331, 19.791], [4.853, 5.07, 15.741], [2.516, 7.57, 23.526], [7.768, 7.571, 23.517], [2.431, 9.464, 20.304], [9.004, 0.585, 21.936], [6.613, 2.323, 23.954], [0.897, 2.395, 18.404], [6.306, 9.3, 18.227], [3.754, 4.063, 21.945], [3.788, 7.097, 13.865], [2.508, 0.573, 23.533], [7.562, 7.667, 17.685], [2.016, 7.411, 18.938], [10.197, 3.981, 18.257], [2.402, 2.189, 19.825], [3.79, 7.677, 19.778], [1.36, 2.321, 23.956], [6.283, 4.068, 22.141], [3.603, 3.837, 16.616], [3.711, 3.94, 19.849], [5.178, 5.821, 22.424], [1.034, 4.068, 22.143], [6.622, 5.826, 23.946], [2.52, 2.126, 17.23], [10.176, 9.4, 20.293], [3.767, 7.573, 21.942], [6.282, 0.575, 22.141], [5.166, 2.322, 22.433], [10.338, 0.634, 18.303], [8.86, 0.62, 19.79], [2.483, 4.491, 18.397], [6.624, 9.319, 23.947], [5.009, 9.387, 20.196], [6.293, 7.572, 22.13], [7.584, 0.656, 18.13], [7.761, 0.574, 23.525], [10.209, 2.291, 20.274], [5.178, 9.322, 22.425], [8.825, 8.406, 16.225], [3.804, 2.324, 23.914], [3.549, 0.678, 16.276], [9.005, 4.062, 21.937], [8.94, 4.036, 19.819], [1.371, 5.824, 23.95], [3.977, 9.237, 15.305], [3.812, 9.324, 23.898], [4.93, 2.178, 16.23], [1.034, 0.575, 22.142], [3.753, 0.584, 21.947], [6.213, 2.204, 18.411], [1.676, 8.679, 13.896], [2.51, 4.068, 23.532], [9.055, 2.323, 23.905], [10.119, 5.794, 20.276], [1.045, 7.572, 22.133], [4.963, 0.451, 18.081], [9.018, 7.573, 21.932], [3.613, 0.493, 19.772], [1.104, 9.249, 18.786], [7.277, 9.711, 16.125], [1.37, 9.318, 23.949], [2.835, 2.785, 14.852], [1.683, 4.583, 15.931], [7.658, 2.401, 19.912], [1.432, 8.308, 11.39], [5.017, 7.726, 18.185], [4.947, 2.232, 20.22], [7.385, 2.044, 14.174], [10.661, 2.395, 16.046], [10.104, 8.125, 17.91], [2.712, 2.04, 12.682], [7.452, 3.22, 17.271], [5.966, 8.618, 13.698], [6.499, 5.54, 17.322], [1.565, 5.933, 13.169], [2.161, 7.388, 16.144], [0.883, 6.025, 17.491], [5.445, 0.387, 13.347], [9.823, 8.439, 11.889], [7.642, 5.49, 19.369], [2.578, 10.259, 17.887], [8.741, 7.443, 19.709], [8.508, 1.485, 16.117], [5.936, 4.008, 13.995]]}, "notes_on_the_results": {"known_limit": "Where our DFT code holds a lanthanide's 4f shell in the core, it uses pslibrary's PAW files with an added f projector. That projector was set by agreement with VASP, so a repeat in VASP isn't wholly independent. "}, "run_times": ["melt and quench of 2 cells with the learned potential PET-MAD, 64 runs (165 atoms): 2,588 to 6,067 s each on 4 vCPUs (AMD EPYC, Intel Xeon).", "r²SCAN relaxation in our DFT code, 128 runs (165 atoms): 529 to 2,604 s each on 16 vCPUs (AMD EPYC, Intel Xeon).", "HSE06 single point in our DFT code, 4 runs (165 atoms): 817 to 1,322 s each on 16 vCPUs (AMD EPYC, Intel Xeon)."]}